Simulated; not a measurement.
{"material": "amorphous Ge₄₇Se₃₀Te₂₃", "family": "selector and phase-change alloys", "design": {"base": "Ge", "second": "Te", "second_percent": 23, "third": "Se", "third_percent": 30, "fourth": null, "fourth_percent": 0}, "nominal_atomic_percent": {"Ge": 47.0, "Se": 30.0, "Te": 23.0}, "method": "One cell of this glass, which learned potentials quenched from the melt and DFT then relaxed. One cell's values scatter about the glass's. The melts were cooled under a load, which was chosen to bring six trial glasses near their measured densities. So fast a quench leaves more disorder than a real glass has, and the composition may really crystallise or unmix. VASP then calculated the cells in r²SCAN+rVV10 at one k-point, without spin. A cell counts as relaxed if no force is over 0.15 eV/Å. A learned potential proposes how the ions follow a strain or a field, and directions in which it slides are pinned. That can leave one cell's modulus a fifth too high. The moduli are Voigt's averages, an upper bound. Neighbours are counted within 0.4 Å of the sum of their covalent radii but not across four-membered rings, and their means are over the atoms. The mean bond length averages each kind of bond's median. The formation energy is from the elements' crystals and molecules, whose runs had their own cutoff and k-meshes, with no correction. The electrons' responses are plain r²SCAN's. The spectrum is of independent electrons on a finer mesh, with the empty bands raised by HSE06's shift. Tauc's line is fitted where α is 100,000 to 400,000 per cm. The index is at 1550 nm, from that spectrum alone. The index leaves out the defects' absorption, below the Tauc gap or under 0.25 eV in r²SCAN. A nearly gapless cell's index can be a fifth from the others'.", "check_against_measurements": {"summary": "Against measurements on chalcogenide films and glasses, this method's mean error, and its root-mean-square error in a change, were: density 3% low and 4% (32 cases, and 1 with no value); Young's modulus 14% low and 20% (32 cases); index 7% high and 11% (18 cases); dielectric constant κ 4% high and 24% (8 cases, and 2 with no value); Tauc gap 22% low and 29% (27 cases). Over amorphous materials of all sorts, they were 1% high and 2% for 50 bond lengths, and 1% high and 13% for 53 coordination numbers. Between like materials the Tauc gap did no better than predicting no change. There were too few cases to judge dielectric constant κ. No formation energy or thermal conductivity was compared.", "properties": {"density": {"bar": "met", "least_change_taken_as_resolved": "10%"}, "Young's modulus": {"bar": "missed, with an error in a change of 20%, against a bar of 13% and 44% for predicting no change", "least_change_taken_as_resolved": "22%"}, "refractive index": {"bar": "missed, with an error in a change of 11%, against a bar of 3.5% and 22% for predicting no change", "least_change_taken_as_resolved": "13%"}, "mean bond length": {"bar": "missed, with an error in a change of 2.7% among films, against a bar of 2% and 22% for predicting no change", "least_change_taken_as_resolved": "4%"}, "mean coordination number": {"bar": "missed, with an error in a change of 13% (15% among films), against a bar of 10% and 69% for predicting no change", "least_change_taken_as_resolved": "17%"}}, "failed": {"Tauc gap, between like materials": "an error in a change of 29%, against a bar of 9% and 24% for predicting no change"}}, "atoms_in_the_cell": {"Ge": 47, "Se": 30, "Te": 23}, "density_g_per_cm3": 5.201, "youngs_modulus_gpa": 30.319, "mean_coordination": 2.86, "mean_bond_length_angstrom": 2.6, "formation_energy_ev_per_atom": -0.054, "refractive_index": 4.201, "tauc_gap_ev": 0.679, "bulk_modulus_gpa": 24.512, "shear_modulus_gpa": 11.717, "hse06_gap_between_levels_at_gamma_ev": 0.668, "failures": ["It gave no response to a field. The electrons didn't reach self-consistency."], "structure_from_the_learned_potential": {"cubic_cell_side_angstrom": 14.116, "positions_angstrom": {"Ge": [[2.609, 13.336, 0.183], [2.752, 0.896, 7.979], [8.082, 4.924, 2.996], [10.314, 1.157, 13.872], [6.042, 4.882, 11.197], [3.398, 12.525, 7.185], [10.954, 4.731, 6.081], [8.78, 12.591, 10.995], [13.729, 12.117, 7.989], [1.931, 12.769, 10.633], [11.294, 11.718, 7.637], [3.914, 10.654, 10.512], [6.619, 7.268, 11.924], [6.678, 5.191, 7.152], [11.86, 11.764, 12.5], [6.016, 4.034, 1.762], [12.542, 4.164, 9.201], [2.257, 7.605, 9.265], [1.216, 12.303, 6.134], [13.319, 1.602, 6.664], [9.09, 12.187, 0.823], [8.441, 0.823, 3.997], [2.967, 8.65, 4.799], [9.263, 6.48, 9.252], [6.501, 0.518, 5.657], [12.459, 10.129, 10.731], [13.42, 13.468, 1.943], [4.202, 5.582, 2.691], [10.691, 11.844, 4.049], [12.799, 11.414, 0.675], [7.872, 13.589, 7.49], [0.626, 6.106, 3.294], [1.647, 3.206, 0.622], [12.29, 7.954, 1.282], [13.337, 8.785, 5.727], [6.272, 10.294, 6.182], [3.086, 5.045, 6.263], [2.229, 4.134, 11.291], [10.988, 1.884, 3.066], [5.532, 13.243, 10.203], [9.538, 5.003, 13.816], [5.962, 11.202, 13.469], [8.358, 8.266, 0.715], [12.874, 4.345, 11.804], [5.06, 1.758, 2.554], [0.995, 7.236, 13.035], [4.228, 3.699, 9.78]], "Se": [[7.465, 0.634, 9.561], [0.516, 2.574, 11.933], [0.777, 13.205, 12.812], [12.37, 13.518, 4.153], [10.834, 10.615, 1.969], [10.87, 3.002, 7.89], [0.096, 13.992, 9.327], [12.609, 1.411, 0.96], [10.939, 10.197, 5.769], [0.21, 10.18, 9.266], [3.648, 11.139, 14.025], [6.163, 7.334, 0.12], [1.302, 0.493, 5.507], [8.426, 12.357, 4.032], [10.174, 4.162, 2.03], [7.381, 1.1, 1.852], [10.453, 10.34, 9.4], [1.46, 6.969, 5.851], [9.683, 10.827, 12.875], [3.558, 0.598, 10.583], [1.633, 13.652, 2.372], [4.096, 5.897, 8.586], [7.571, 11.309, 7.984], [12.537, 7.419, 3.817], [3.098, 8.5, 11.379], [10.611, 3.21, 12.452], [10.296, 13.829, 7.296], [0.817, 5.996, 10.697], [0.155, 9.605, 0.934], [7.202, 10.595, 1.323]], "Te": [[9.241, 7.416, 11.671], [5.141, 6.425, 5.026], [2.722, 7.733, 2.153], [4.964, 2.235, 6.886], [7.116, 3.633, 13.405], [0.687, 3.566, 7.861], [8.355, 3.782, 5.34], [6.746, 13.572, 12.743], [4.941, 12.547, 5.022], [3.965, 9.978, 7.845], [12.821, 3.259, 4.501], [6.475, 9.873, 11.188], [2.47, 3.734, 3.35], [3.929, 1.492, 0.004], [12.473, 7.983, 12.095], [8.373, 7.495, 3.302], [13.548, 5.558, 0.627], [0.723, 10.556, 4.254], [7.937, 7.623, 7.381], [11.18, 14.097, 11.55], [11.768, 6.626, 8.47], [3.22, 5.094, 13.558], [8.088, 4.141, 9.577]]}}, "structure_relaxed_by_dft": {"cubic_cell_side_angstrom": 14.066, "positions_angstrom": {"Ge": [[2.52, 13.251, 0.237], [2.331, 1.026, 7.905], [8.074, 4.965, 2.868], [10.17, 1.173, 13.676], [6.106, 4.829, 11.07], [3.656, 12.312, 7.414], [10.976, 4.87, 5.887], [8.696, 12.542, 11.046], [13.697, 12.023, 8.085], [1.97, 12.836, 10.71], [11.237, 11.723, 7.691], [4.065, 10.378, 10.341], [6.161, 7.377, 11.698], [6.747, 5.191, 6.966], [11.71, 11.8, 12.555], [6.01, 3.997, 1.714], [12.535, 4.132, 9.114], [2.408, 7.441, 9.306], [1.377, 12.113, 6.34], [13.105, 1.628, 6.577], [8.804, 12.408, 1.346], [8.48, 0.894, 4.209], [2.937, 8.557, 4.929], [9.391, 6.501, 8.979], [6.341, 0.551, 5.661], [12.228, 10.136, 10.814], [13.305, 13.392, 1.979], [4.156, 5.553, 2.538], [10.737, 11.679, 4.101], [12.642, 11.363, 0.734], [7.753, 13.592, 7.503], [0.513, 6.008, 3.374], [1.689, 2.93, 0.69], [12.139, 7.884, 1.29], [13.387, 8.69, 5.798], [6.399, 10.278, 5.992], [3.181, 4.973, 6.125], [2.083, 4.002, 11.071], [10.916, 1.949, 3.028], [5.414, 13.374, 10.268], [9.445, 5.061, 13.673], [5.919, 11.395, 13.446], [8.221, 8.326, 0.541], [12.787, 4.397, 11.757], [5.123, 1.722, 2.739], [1.452, 6.901, 13.501], [4.257, 3.559, 9.679]], "Se": [[7.317, 0.797, 9.504], [0.352, 2.524, 11.843], [0.679, 13.268, 12.859], [12.341, 13.432, 4.205], [10.693, 10.51, 2.008], [10.887, 3.047, 7.655], [0.134, 14.001, 9.329], [12.454, 1.388, 0.988], [10.964, 10.112, 5.874], [0.155, 10.135, 9.514], [3.555, 11.139, 13.692], [6.069, 7.29, 0.029], [1.306, 0.369, 5.628], [8.471, 12.278, 4.053], [10.191, 4.206, 1.895], [7.457, 1.034, 1.99], [10.296, 10.341, 9.402], [1.418, 6.88, 5.937], [9.5, 11.044, 12.966], [3.501, 0.821, 10.716], [1.574, 13.562, 2.418], [4.152, 5.808, 8.466], [7.388, 11.326, 7.993], [12.447, 7.469, 3.85], [3.744, 8.061, 11.409], [10.517, 3.25, 12.297], [10.22, 13.817, 7.263], [0.818, 6.009, 10.636], [0.012, 9.515, 0.797], [6.951, 10.67, 1.413]], "Te": [[9.25, 7.455, 11.454], [5.163, 6.44, 4.848], [2.604, 7.661, 2.083], [4.896, 2.405, 6.927], [7.134, 3.571, 13.309], [0.777, 3.461, 7.7], [8.402, 3.782, 5.176], [6.748, 13.761, 12.72], [4.857, 12.478, 4.993], [4.164, 9.621, 7.588], [12.857, 3.275, 4.378], [6.666, 10.152, 11.214], [2.517, 3.643, 3.303], [3.994, 1.359, 0.166], [12.001, 7.822, 11.967], [8.429, 7.536, 3.143], [13.519, 5.497, 0.665], [0.821, 10.496, 4.345], [8.211, 7.561, 6.937], [11.186, 0.023, 11.419], [11.963, 6.625, 8.294], [3.221, 4.794, 13.434], [8.146, 4.161, 9.394]]}}, "run_times": ["melt and quench on a learned NEP in LAMMPS, and an anneal on PET-MAD-S 1.6, 6 runs (100 atoms): 951 to 995 s each on 4 vCPUs (AMD EPYC).", "r²SCAN+rVV10 relaxation in VASP, 6 runs (100 atoms): 375 to 974 s each on 16 vCPUs (AMD EPYC).", "r²SCAN response to a field in VASP, 2 runs (100 atoms): 2,361 to 2,533 s each on 16 vCPUs (AMD EPYC).", "r²SCAN+rVV10 force constants in VASP, 2 runs (100 atoms): 327 to 810 s each on 16 vCPUs (AMD EPYC, Intel Xeon).", "r²SCAN+rVV10 elastic constants in VASP, 6 runs (100 atoms): 532 to 1,382 s each on 16 vCPUs (AMD EPYC, Intel Xeon).", "HSE06 levels in VASP, 4 runs (100 atoms): 115 to 309 s each on 16 vCPUs (AMD EPYC, Intel Xeon).", "r²SCAN optical spectrum in VASP, 4 runs (100 atoms): 393 to 788 s each on 16 vCPUs (AMD EPYC, Intel Xeon).", "r²SCAN response to a field in VASP, with no result, 2 runs: 3,949 to 7,659 s each on 16 vCPUs (AMD EPYC, Intel Xeon)."]}